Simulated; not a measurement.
{"formula": "Rh5GaAl4", "space_group": "P4/mmm", "property": "Bader charges", "method": {"name": "r²SCAN, with Bader's analysis of the density", "program": "our DFT code", "known_error": "In our tests on over 100 crystals, our DFT code's and VASP's mean charges of an element differed by 0.01 e in the median, and by about 0.3 e at most, in perchlorates, where our DFT code's match a calculation with all the electrons."}, "notes": ["Sites are numbered by element in the order of the structure's list, and are given only where an element's atoms differ by 0.05 e or more.", "A Bader charge is not an oxidation state: in a salt it's usually smaller, and in an alloy it also counts how the atoms share the space.", "Our own script averages the atoms' charges, and gives any maximum of the density on a bond between two like atoms of a non-metal or metalloid to those atoms.", "Electrons between the atoms, as in an electride, count as an atom's unless the density has a maximum there."], "values": {"mean_charges_e": {"Rh": -1.8, "Ga": 0.65, "Al": 2.09}, "charges_of_unlike_sites_e": {"Rh1": -2.09, "Rh2": -2.09, "Rh3": -1.38}, "mean_basin_volumes_Å3": {"Rh": 20.4, "Ga": 10.7, "Al": 5.0}}, "structure": {"cell": {"a": 2.982, "c": 14.911}, "sites": [["Rh", "1a", 0, 0, 0], ["Rh", "2g", 0, 0, 0.1995], ["Rh", "2g", 0, 0, 0.3991], ["Ga", "1d", 0.5, 0.5, 0.5], ["Al", "2h", 0.5, 0.5, 0.0998], ["Al", "2h", 0.5, 0.5, 0.2991]], "relaxed_in": "r²SCAN", "starting_structure": "a calculated one from the Alexandria database"}, "ground_state": {"method": "r²SCAN", "program": "our DFT code", "energy_above_hull_meV_per_atom": 0, "magnetic_order": "none"}, "run_times": {"this_property": ["Our DFT code, r²SCAN single point with Bader charges (10 atoms, 676 k-points): 21 s on 4 vCPUs (AMD EPYC)."]}}